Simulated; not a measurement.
{"formula": "HfIrAs", "space_group": "F-43m", "property": "relaxed structure and formation energy", "method": {"name": "r²SCAN", "program": "dft", "known_error": "On compounds other than oxides and halides in our tests, it missed measured formation enthalpies by 0.06 eV per atom and volumes by 1.6% on average. Its competing phases and elements may have used any of our builds. Put on one zero, their energies agreed within 0.13 meV per atom in nine of ten, but about one magnetic run in fifty ended in another state."}, "notes": ["A learned potential took the relaxation's first steps, and DFT finished it. No distortion of lower symmetry was looked for, except any that an order of spins or orbitals brings, so the crystal may be unstable against one.", "The values with spin–orbit coupling rest on a further run, with no atom moved. All the others leave it out.", "The hull is built from a list of measured and predicted phases of these elements, in the same method. Most of those were relaxed by a learned potential and then loosely by DFT, which in a few left the potential's cell as it was.", "In our tests the cohesive energies of 22 transition metals missed by 0.4 eV per atom on average, and a compound carries its elements' errors in proportion.", "The formation energy is relative to hcp Hf, fcc Ir and black As (not its usual form)."], "caution": "Some of these results are doubtful; see the notes after them.", "structure": {"cell": {"a": 6.098}, "sites": [["Hf", "4a", 0, 0, 0], ["Ir", "4c", 0.25, 0.25, 0.25], ["As", "4b", 0.5, 0.5, 0.5]], "relaxed_in": "r²SCAN", "before_relaxation": {"source": "a calculated one from the Alexandria database", "space_group": "F-43m", "cell": {"a": 6.133}, "sites": [["Hf", "4a", 0, 0, 0], ["Ir", "4c", 0.25, 0.25, 0.25], ["As", "4b", 0.5, 0.5, 0.5]]}}, "values": {"formation_energy_eV_per_atom": -1.0, "energy_above_hull_meV_per_atom": 0, "cohesive_energy_eV_per_atom": 6.45, "band_gap_eV": 0.0, "states_at_fermi_level_per_eV_per_atom": 0.005, "unenhanced_sommerfeld_coefficient_mJ_per_K2_per_mol_of_atoms": 0.012, "density_g_per_cm3": 13.05, "volume_Å3_per_atom": 18.9, "magnetic_order": "none", "formation_energy_with_spin_orbit_eV_per_atom": -0.995, "band_gap_with_spin_orbit_eV": 0.0, "states_at_fermi_level_with_spin_orbit_per_eV_per_atom": 0.0, "dimensions_of_bonding": 3, "is_polar": false, "nearest_neighbours_Å": {"Hf–Ir": 2.64, "Ir–As": 2.64}, "neighbours": {"Hf": "4 Ir at 2.64 Å and 6 As at 3.05 Å", "Ir": "4 As at 2.64 Å and 4 Hf at 2.64 Å [IrAs₄ tetrahedron]", "As": "4 Ir at 2.64 Å and 6 Hf at 3.05 Å"}, "lowest_mixture_of_other_formulas": [{"formula": "HfAs", "space_group": "P6_3/mmc", "share_of_atoms": 0.476, "formation_energy_eV_per_atom": -1.151, "structure_is_from": "the Materials Project"}, {"formula": "HfIr3", "space_group": "Pm-3m", "share_of_atoms": 0.381, "formation_energy_eV_per_atom": -0.848, "structure_is_from": "the Materials Project"}, {"formula": "IrAs2", "space_group": "P2_1/c", "share_of_atoms": 0.143, "formation_energy_eV_per_atom": -0.555, "structure_is_from": "the Materials Project"}], "energy_above_that_mixture_meV_per_atom": -50}, "notes_on_the_results": {"notes": ["The states at the Fermi level are averaged over about 0.1 eV. The mesh of k-points doesn't resolve so few, so they and the Sommerfeld coefficient are only rough.", "Through its 6 As, Hf shares faces with 4 Ir, edges with 12 Hf, and corners with 6 Hf (Hf–As–Hf 180°) and 12 Ir. Through its 4 As, Ir shares faces with 4 Hf, and corners with 12 Hf and 12 Ir (Ir–As–Ir 109°).", "Learned potentials relaxed some other structures of this formula and put them higher, and DFT didn't calculate them. The nearest is in space group Pnma, and is estimated to lie about 120 meV per atom higher.", "The relaxed crystal is itself among the listed phases, one built by analogy with a form of ZrIrAs.", "No lower state came from starting with parallel spins.", "Any gap is under 0.05 eV, as the valence and conduction bands touch or nearly do. They are at most 0.01 eV apart.", "With spin–orbit coupling it has no gap, as the valence and conduction bands touch. Without it there is none, as they touch.", "Its bands, in r²SCAN, touch or overlap only slightly, and that functional can close a real gap."]}, "run_times": {"relaxation_and_ground_state": ["The learned potential PET-MAD, first guess at the structure, which DFT may not use (3 atoms): 14 s on 4 vCPUs (Intel Xeon).", "r²SCAN single point, 4 runs (3 atoms): from 6 s (6×6×6 k-mesh, spin-polarised) to 12 s (8×8×8 k-mesh, spin-polarised, light settings) on 4 vCPUs (AMD EPYC), summing to 31 s.", "r²SCAN relaxation, 2 runs (3 atoms): 14 s (16×16×16 k-mesh, 2 steps) and 18 s (9×9×9 k-mesh, 4 steps) on 4 vCPUs (AMD EPYC).", "r²SCAN single point with band energies, 3 runs (3 atoms, 9×9×9 k-mesh): from 6 s (bands at 9 k-points) to 15 s (bands at 413 k-points) on 4 vCPUs (AMD EPYC), summing to 28 s.", "r²SCAN single point with density of states (3 atoms, 13×13×13 k-mesh): 12 s on 4 vCPUs (AMD EPYC).", "r²SCAN+SOC single point with density of states (3 atoms, 13×13×13 k-mesh): 50 s on 4 vCPUs (AMD EPYC).", "r²SCAN+SOC single point with band energies (3 atoms, 13×13×13 k-mesh, bands at 8 k-points): 24 s on 4 vCPUs (AMD EPYC).", "Together these used 13 vCPU-minutes."]}}